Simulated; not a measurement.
{"title": "Later ligand exchange, on amorphous SiO₂ with 4.1 OH per nm²: first Ge₂H₆ binds at O–H and loses GeH₃ as GeH₄; and in this step the grafted group loses H as H₂ to another O–H", "sort": "later ligand exchange", "process": "Steps of this sort occur in a precursor's half-cycle of atomic layer deposition. These molecules and this surface are one of many combinations that were calculated for comparison, and need not be a working process.", "equation": "O–H* + O–GeH₃* → (O)₂GeH₂* + H₂", "notation": "A star marks what is bound to the surface. The atoms before a grafted atom count the surface's hydrogens that its ligands have taken, and it may be bonded to more. GeH₃ is germyl.", "surface": "amorphous SiO₂ with 4.1 OH per nm², carrying the product of O–H* + Ge₂H₆ → O–GeH₃* + GeH₄. Its Ge atom is bonded to one O of the face's own", "molecules": ["Ge₂H₆, digermane", "H₂, hydrogen"], "method": {"slab": "The slab was cut from a glass that the learned potential PET-MAD-S 1.6 quenched from the melt, and that r²SCAN+rVV10 relaxed to zero stress. Its lower part is held, and the cut bonds there are capped with H or OH. That potential chose which silanols to condense, and annealed the top, and r²SCAN+rVV10 then chose among several forms. This is one patch of 1.5 nm² of one glass, whose sites differ from each other and from other patches'. It has strained small rings, and hollows about 5 Å deep. The first exchange was kept to silanols with another Si's within 3.2 Å, so that a second is in reach. For this record DFT relaxed all but the 34 held atoms of the slab's 104 (GeSi₂₉H₁₄O₆₀), in a periodic cell of 12.05 by 12.04 Å at 91° (1.45 nm²) that is 25 Å high.", "dft": "Plane-wave PAW DFT in our DFT code, with a cutoff of 540 eV (around which the plane waves fade out), the Γ point alone, Gaussian smearing of 0.01 eV and a dipole correction. Each gas is one molecule in a box, at the same cutoff. Structures were converged on r²SCAN+rVV10's own forces, to 0.03 eV/Å unless a doubt says otherwise, by our optimiser, in which a learned potential only chooses the next point. Each energy is then a single point with a search for lower electronic states, magnetic ones included. The values in HSE06-D3(BJ), rev-vdW-DF2, RPBE and ωB97M-V are such single points on r²SCAN+rVV10's structures, and not those methods' own minima or saddles. RPBE has no dispersion term, so can put a state that dispersion binds, as it does a large adsorbed molecule, far too high.", "search": "Paths were searched with the potential PET-MAD (PET-MAD-S 1.6, learned from r²SCAN without spin), with D3(BJ) added. From 6 choices of reacting atoms it relaxed 224 poses with the bonds half made, tried to climb from 32 of them to saddles, and drove the bonds from 20 other starts, and found 52 paths, repeats included. A second learned potential made 167 further searches for saddles. 6 of the lowest paths were then tried in DFT. The record gives one that runs downhill from the gas if there is one, and otherwise the lowest, preferring those without side reactions. Each saddle has a negative curvature in DFT, and was followed down on both sides. A lower path, or another reaction altogether, may exist.", "clusters": "A value “on a cluster” is the slab's in ωB97M-V, plus the named method's less ωB97M-V's on H8GeO2Si, which is cut from each structure around the reacting atoms, with H on its 4 cut bonds. A gas is its own cluster. Those runs are our DFT code's, all-electron and scalar-relativistic, with the functionals in x2c-TZVPPall with added diffuse functions, and with no counterpoise correction. CCSD(T) is on restricted Hartree–Fock orbitals, with a frozen core and frozen natural orbitals, in x2c-TZVPPall, and MP2 adds the step to x2c-QZVPPall with diffuse functions, without extrapolating. Whatever the cluster leaves out, such as most of a molecule's binding by dispersion, stays the hybrid's. As a test of the cut, the change from r²SCAN+rVV10 to ωB97M-V in the barrier differs by 0.02 eV between cluster and slab, or 1% of that value.", "zero_point_terms": "They are harmonic, from the vibrations of 8 atoms at and around the reacting bonds, with all the others held. Each is for r²SCAN+rVV10's own states, and needn't suit a method whose value is between others.", "warnings": "The optimiser's points go through the program's interface for dynamics, which can warn of a trajectory's energy whenever the search jumps to an unrelated structure. A real change of electronic state at a given structure shows against its single point, and is then listed as a doubt."}, "known_errors": ["This sort of step missed our check against measurements. Against 4 measured apparent activation energies, of silanes with silica's OH and of water with Al–CH₃, with zero-point terms added, r²SCAN+rVV10 was off by 0.27 eV on average (31% of their mean size), and too low in 2. On the same structures the error was 0.26 eV (30%) in HSE06-D3(BJ), 0.28 eV (33%) in rev-vdW-DF2, 0.48 eV (56%) in RPBE. Of 5 differences over 0.3 eV between those cases, r²SCAN+rVV10 had the right sign in 3, and was off by 0.45 eV (55%) on average. One reference was measured in supercritical CO₂, and one is our slope through two measured rates. No barrier of a metal precursor, or on a nitride, was checked. As a rough test of energies, one molecule's ligand exchanges in r²SCAN+rVV10 released this share of a whole cycle's measured heat, which includes the film's condensation: 72% for Al₂O₃.", "In 97 random steps of this kind, searched with one potential, a second search with twice the tries found a path more than 0.1 eV lower, or one with no barrier, in 16, where barriers averaged 0.9 eV. Three slower ones hadn't ended, and neither search can find a mechanism that wasn't among its routes.", "On our structures, mostly of non-metals, VASP's single points repeated 133 of r²SCAN+rVV10's barriers to 0.008 eV on average (1% of their mean size), and 159 reaction energies to 0.012 eV (1%). A finer k-mesh moved such values by under 0.01 eV on average (under 1%), and by 0.17 eV at most.", "Energies are electronic ones, extrapolated to no smearing, with no zero-point, thermal or entropy terms and no spin–orbit coupling. They hold for this slab and coverage, and the slab's size wasn't varied for this case."], "doubts": ["Some of these results are doubtful; see the notes after them."], "reacting_bonds": {"site_and_mechanism": "at an OH bonded to one Si, with that group's own hydrogen", "bonds_to_form": ["H93–H104", "Ge101–O92"], "bonds_to_break": ["O92–H93", "Ge101–H104"]}, "outcome": "One saddle was found on the path.", "values": [{"quantity": "barrier", "definition": "The energy of the saddle less that of the surface before the step. The path itself starts 0.15 eV above the latter, and no barrier between those two was calculated.", "eV": {"r²SCAN+rVV10": 2.0, "CCSD(T) on a cluster": 2.28, "HSE06-D3(BJ)": 2.11, "rev-vdW-DF2": 1.93, "RPBE": 2.07, "ωB97M-V": 2.2}, "agreement": "The slab's 4 methods with dispersion span 0.27 eV, or 14% of r²SCAN+rVV10's value.", "zero_point_term_to_add_eV": {"r²SCAN+rVV10": -0.08}}, {"quantity": "reverse barrier", "definition": "The energy of the saddle less that of the path's end.", "eV": {"r²SCAN+rVV10": 1.55, "CCSD(T) on a cluster": 1.85, "HSE06-D3(BJ)": 1.57, "rev-vdW-DF2": 1.59, "RPBE": 1.81, "ωB97M-V": 1.75}, "agreement": "The slab's 4 methods with dispersion span 0.20 eV, or 13% of r²SCAN+rVV10's value.", "zero_point_term_to_add_eV": {"r²SCAN+rVV10": 0.07}}, {"quantity": "reaction energy", "definition": "The energy of the products apart less that of the surface before the step. It's negative where the step releases energy. The surface after was relaxed from this path's end, and may not be in its lowest form.", "eV": {"r²SCAN+rVV10": 0.52, "CCSD(T) on a cluster": 0.51, "HSE06-D3(BJ)": 0.63, "rev-vdW-DF2": 0.42, "RPBE": 0.24, "ωB97M-V": 0.54}, "agreement": "The slab's 4 methods with dispersion agree on the sign, and span 0.21 eV, or 40% of r²SCAN+rVV10's value. RPBE, without dispersion, has the same sign as r²SCAN+rVV10.", "zero_point_term_to_add_eV": {"r²SCAN+rVV10": -0.2}}, {"quantity": "reaction energy to the lowest product found", "definition": "The same equation's energy, to the lowest product of a separate search over sites and conformers, which a learned potential proposed and DFT relaxed. No path to that product was calculated. This case's series take this value. Its route or site, before it relaxed: at an OH bonded to one Si, with that group's own hydrogen. In it O96 is bonded to Si72 and Ge101; Ge101 is bonded to H102, H104, O100 and O96.", "eV": {"r²SCAN+rVV10": 0.09, "HSE06-D3(BJ)": 0.21, "rev-vdW-DF2": 0.11, "RPBE": 0.08, "ωB97M-V": 0.12}, "agreement": "The slab's 4 methods with dispersion agree on the sign, and span 0.12 eV. RPBE, without dispersion, has the same sign as r²SCAN+rVV10."}, {"quantity": "reaction energy before anything leaves", "definition": "The energy of the path's end less that of the surface before the step.", "eV": {"r²SCAN+rVV10": 0.45, "CCSD(T) on a cluster": 0.43, "HSE06-D3(BJ)": 0.53, "rev-vdW-DF2": 0.34, "RPBE": 0.27, "ωB97M-V": 0.45}, "agreement": "The slab's 4 methods with dispersion agree on the sign, and span 0.19 eV, or 42% of r²SCAN+rVV10's value. RPBE, without dispersion, has the same sign as r²SCAN+rVV10.", "zero_point_term_to_add_eV": {"r²SCAN+rVV10": -0.15}}, {"quantity": "desorption energy of what leaves", "definition": "The energy of the products apart less that of the path's end. It includes the surface's relaxation afterwards, and no barrier to it was searched for.", "eV": {"r²SCAN+rVV10": 0.07, "CCSD(T) on a cluster": 0.08, "HSE06-D3(BJ)": 0.1, "rev-vdW-DF2": 0.08, "RPBE": -0.03, "ωB97M-V": 0.08}, "agreement": "The slab's 4 methods with dispersion agree on the sign, and span 0.03 eV.", "zero_point_term_to_add_eV": {"r²SCAN+rVV10": -0.05}}], "rate_constants": {"about": "log₁₀ of rates in s⁻¹ over one saddle at one site, by harmonic transition-state theory. Each takes its method's energies, and r²SCAN+rVV10's quantum vibrations of the atoms that the zero-point terms cover, with those under 50 cm⁻¹ raised to that. The spread is that of the methods with dispersion. It isn't the whole error, since tunnelling, other paths, anharmonic motion and the other atoms' entropy are left out. None is given where a barrier is too low for the theory, or from a molecule that the method binds by under 3kT. They haven't been checked against measurements, and aren't rates of growth or etching.", "tables": [{"of": "From the surface before the step over the saddle.", "rates": [{"celsius": 100, "log10_per_second": {"r²SCAN+rVV10": -14.1, "CCSD(T) on a cluster": -17.9, "HSE06-D3(BJ)": -15.5, "rev-vdW-DF2": -13.1, "RPBE": -15.1, "ωB97M-V": -16.8}, "spread_in_decades": 4.8}, {"celsius": 200, "log10_per_second": {"r²SCAN+rVV10": -8.7, "CCSD(T) on a cluster": -11.7, "HSE06-D3(BJ)": -9.8, "rev-vdW-DF2": -7.9, "RPBE": -9.4, "ωB97M-V": -10.8}, "spread_in_decades": 3.8}, {"celsius": 300, "log10_per_second": {"r²SCAN+rVV10": -5.2, "CCSD(T) on a cluster": -7.6, "HSE06-D3(BJ)": -6.1, "rev-vdW-DF2": -4.5, "RPBE": -5.8, "ωB97M-V": -6.9}, "spread_in_decades": 3.1}, {"celsius": 400, "log10_per_second": {"r²SCAN+rVV10": -2.7, "CCSD(T) on a cluster": -4.8, "HSE06-D3(BJ)": -3.5, "rev-vdW-DF2": -2.1, "RPBE": -3.2, "ωB97M-V": -4.2}, "spread_in_decades": 2.7}]}]}, "states": {"about": "All of these are r²SCAN+rVV10's, unless a key names another method. An atom's number is its place in the cell, and a bonded neighbour is any atom within about 1.3 times the sum of the covalent radii, which at a saddle can be a mere contact. Energies count from the surface before the step, with any arriving gas far away. An imaginary wavenumber is from DFT's curvature along a direction that the optimiser's model gave, so its size is a lower limit. Stiff vibrations are the harmonic ones above 1300 cm⁻¹, of the atoms around the reacting bonds alone. A slab's gap and edges are those of the whole thin slab at its k-points, surface states and underside included, so they aren't the material's own. Where a molecule has no bound empty level, its LUMO is a state of its box. The dipole is the whole cell's, and is positive where its positive end is on top.", "in_order": [{"state": "the surface before the step", "is": "a minimum", "energy_eV": 0.0, "lengths_Å": {"H93–H104": 5.41, "Ge101–O92": 3.55, "O92–H93": 0.96, "Ge101–H104": 1.52}, "stiff_vibrations_per_cm": [2164, 2199, 2212, 3885], "bonded_neighbours_Å": {"O92": "H93 0.96, Si71 1.62", "H93": "O92 0.96", "Ge101": "H103 1.51, H102 1.52, H104 1.52, O100 1.81", "H104": "Ge101 1.52"}, "bader_charges_e": {"O92": -1.44, "H93": 0.61, "Ge101": 1.64, "H104": -0.32}, "gap_eV": {"r²SCAN+rVV10": 6.26, "HSE06-D3(BJ)": 7.4}, "band_edges_from_the_vacuum_eV": {"r²SCAN+rVV10": {"highest_filled": -8.06, "lowest_empty": -1.8}, "HSE06-D3(BJ)": {"highest_filled": -8.98, "lowest_empty": -1.58}}, "dipole_e_Å": -0.38}, {"state": "the path's start", "is": "a minimum", "energy_eV": 0.15, "lengths_Å": {"H93–H104": 3.87, "Ge101–O92": 4.34, "O92–H93": 0.96, "Ge101–H104": 1.52}}, {"state": "the saddle", "is": "a saddle", "energy_eV": 2.0, "lengths_Å": {"H93–H104": 0.9, "Ge101–O92": 2.15, "O92–H93": 1.41, "Ge101–H104": 1.82}, "angles_deg": {"O92–H93–H104": 153, "Ge101–H104–H93": 79, "H93–O92–Ge101": 59, "H104–Ge101–O92": 68}, "imaginary_wavenumber_per_cm": 1011, "stiff_vibrations_per_cm": [1563, 2195, 2256, 2388], "bonded_neighbours_Å": {"O92": "Si71 1.61, Ge101 2.15", "H93": "H104 0.90, Ge101 1.87", "Ge101": "H103 1.50, H102 1.51, H104 1.82, H93 1.87, O100 1.81, O92 2.15", "H104": "H93 0.90, Ge101 1.82"}, "bader_charges_e": {"O92": -1.48, "H93": 0.34, "Ge101": 1.86, "H104": -0.29}, "gap_eV": {"r²SCAN+rVV10": 5.52, "HSE06-D3(BJ)": 6.59}, "dipole_e_Å": -0.39}, {"state": "the path's end", "is": "a minimum", "energy_eV": 0.45, "lengths_Å": {"H93–H104": 0.74, "Ge101–O92": 1.8, "O92–H93": 3.19, "Ge101–H104": 3.37}, "stiff_vibrations_per_cm": [2179, 2224, 4393], "bonded_neighbours_Å": {"O92": "Si71 1.62, Ge101 1.80", "H93": "H104 0.74", "Ge101": "H103 1.51, H102 1.52, O92 1.80, O100 1.80", "H104": "H93 0.74"}, "bader_charges_e": {"O92": -1.5, "H93": 0.0, "Ge101": 1.95, "H104": 0.01}, "gap_eV": {"r²SCAN+rVV10": 6.24, "HSE06-D3(BJ)": 7.31}, "dipole_e_Å": -0.11}, {"state": "the surface after the step", "is": "a minimum", "lengths_Å": {"Ge101–O92": 1.8}, "stiff_vibrations_per_cm": [2179, 2221], "bonded_neighbours_Å": {"O92": "Si71 1.62, Ge101 1.80", "Ge101": "H103 1.51, H102 1.52, O100 1.80, O92 1.80"}, "bader_charges_e": {"O92": -1.5, "Ge101": 1.95}, "gap_eV": {"r²SCAN+rVV10": 6.22, "HSE06-D3(BJ)": 7.28}, "band_edges_from_the_vacuum_eV": {"r²SCAN+rVV10": {"highest_filled": -7.78, "lowest_empty": -1.56}, "HSE06-D3(BJ)": {"highest_filled": -8.6, "lowest_empty": -1.32}}, "dipole_e_Å": -0.11}, {"state": "the leaving gas", "is": "a molecule of H₂", "lengths_Å": {"H93–H104": 0.74}, "stiff_vibrations_per_cm": [4430], "bonded_neighbours_Å": {"H93": "H104 0.74", "H104": "H93 0.74"}, "bader_charges_e": {"H93": 0.0, "H104": 0.0}, "homo_lumo_gap_eV": {"r²SCAN+rVV10": 10.91, "HSE06-D3(BJ)": 11.49}}]}, "structures": {"about": "Positions in Å of the reacting groups and the atoms that hold them, with the vacuum along +z. The slab is periodic in its plane, so two bonded atoms may be printed a cell apart. The minima and saddles are r²SCAN+rVV10's.", "the path's start": "Si71 10.32 0.64 14.45; O92 11.20 0.76 15.80; H93 11.10 1.55 16.34; O100 11.40 5.21 15.75; Ge101 11.01 4.78 17.44; H102 10.35 3.41 17.35; H103 10.06 5.82 18.01; H104 12.33 4.73 18.18", "the saddle": "Si71 10.32 0.79 14.52; O92 11.24 1.25 15.76; H93 12.34 2.04 15.34; O100 11.96 5.00 15.76; Ge101 11.30 3.36 16.18; H102 9.88 3.49 15.69; H103 11.72 3.14 17.61; H104 12.78 2.83 15.26", "the path's end": "Si71 10.33 1.03 14.55; O92 11.25 1.62 15.75; H93 14.40 1.95 15.39; O100 11.99 4.60 15.49; Ge101 11.36 3.25 16.50; H102 9.95 3.64 16.90; H103 12.43 3.06 17.55; H104 14.37 2.64 15.11"}, "notes_on_the_results": {"doubts": ["The step draws O100 and O92, which are to hold Ge101, from 4.4 to 3.1 Å apart. Its energies include any strain of that, and may be far lower at a closer pair."]}, "run_times": ["search for the lowest product with the learned potential PET-MAD and D3(BJ), 2 runs (104 to 109 atoms): 546 to 552 s each on 16 vCPUs (AMD EPYC, Intel Xeon).", "first guesses at the step's saddles with the learned potential PET-MAD and D3(BJ), 2 runs (104 to 109 atoms): 343 to 397 s each on 16 vCPUs (AMD EPYC, Intel Xeon).", "relaxations with a learned potential, and not DFT, 2 runs (102 to 104 atoms): 16 to 52 s each on one shared H100.", "checks of the proposed structures with the learned potential PET-MAD and D3(BJ), 3 runs (104 to 109 atoms): 52 to 160 s each on 8 vCPUs (AMD EPYC).", "r²SCAN+rVV10 relaxation in our DFT code, with the learned potential PET-MAD choosing the steps, 11 runs (101 to 104 atoms): 39 to 238 s each on 16 vCPUs (AMD EPYC, Intel Xeon).", "r²SCAN+rVV10 single point in our DFT code, with a search for lower electronic states, 14 runs (101 to 104 atoms): 40 to 241 s each on 16 vCPUs (AMD EPYC, Intel Xeon, Intel Xeon 6975P-C).", "r²SCAN+rVV10 relaxation of a molecule in our DFT code, with the learned potential PET-MAD choosing the steps, 2 runs (2 to 8 atoms): 18 to 61 s each on 8 vCPUs (AMD EPYC, Intel Xeon).", "r²SCAN+rVV10 single point of a molecule in our DFT code, with a search for lower electronic states, 2 runs (2 to 8 atoms): 42 to 81 s each on 8 vCPUs (AMD EPYC 9755, Intel Xeon).", "search for the step's paths with the learned potential PET-MAD and D3(BJ) (104 atoms): 1,605 s on 16 vCPUs (Intel Xeon).", "searches for saddles and their ends with a learned potential, and not DFT, 3 runs (104 atoms): 35 to 124 s each on one shared H100.", "turning groups about their bonds, with no energies: 1 s on 4 vCPUs (AMD EPYC).", "r²SCAN+rVV10 search for saddles and their ends in our DFT code, with the learned potential PET-MAD choosing the steps (104 atoms): 1,391 s on 16 vCPUs (Intel Xeon).", "rev-vdW-DF2 single point in our DFT code, with a search for lower electronic states, 2 runs (102 to 104 atoms): 39 to 44 s each on 16 vCPUs (AMD EPYC, Intel Xeon 6975P-C).", "RPBE single point in our DFT code, with a search for lower electronic states, 2 runs (102 to 104 atoms): 34 s each on 16 vCPUs (AMD EPYC 9755).", "HSE06-D3(BJ) single point in our DFT code, with a search for lower electronic states, 2 runs (102 to 104 atoms): 13 to 18 s each on one H100.", "ωB97M-V single point in our DFT code, with a search for lower electronic states, 2 runs (102 to 104 atoms): 23 s each on one H100.", "rev-vdW-DF2 single point of a molecule in our DFT code, with a search for lower electronic states (2 atoms): 12 s on 8 vCPUs (AMD EPYC).", "RPBE single point of a molecule in our DFT code, with a search for lower electronic states (2 atoms): 24 s on 8 vCPUs (Intel Xeon).", "HSE06-D3(BJ) single point of a molecule in our DFT code, with a search for lower electronic states (2 atoms): 12 s on 8 vCPUs (AMD EPYC).", "ωB97M-V single point of a molecule in our DFT code, with a search for lower electronic states (2 atoms): 33 s on 8 vCPUs (AMD EPYC).", "rev-vdW-DF2 single points on 3 structures in our DFT code, with a search for lower electronic states (104 atoms): 121 s on 16 vCPUs (AMD EPYC).", "RPBE single points on 3 structures in our DFT code, with a search for lower electronic states (104 atoms): 150 s on 16 vCPUs (Intel Xeon Platinum 8259CL).", "HSE06-D3(BJ) single points on 3 structures in our DFT code, with a search for lower electronic states (104 atoms): 39 s on one H100.", "ωB97M-V single points on 3 structures in our DFT code, with a search for lower electronic states (104 atoms): 68 s on one H100.", "r²SCAN+rVV10 force constants by finite differences in our DFT code, 4 runs (102 to 104 atoms): 405 to 830 s each on 16 vCPUs (AMD EPYC 9755, Intel Xeon).", "r²SCAN+rVV10 force constants by finite differences in our DFT code (2 atoms): 26 s on 8 vCPUs (AMD EPYC).", "single points of a molecule or a capped cluster in HSE06-D3(BJ), ωB97M-V, r²SCAN+rVV10, in a triple-zeta basis, in our DFT code, 5 runs (2 to 12 atoms): 5 to 12 s each on 8 vCPUs (AMD EPYC).", "CCSD(T) of a molecule or a capped cluster in a triple-zeta basis, with MP2 in a quadruple-zeta one, in our DFT code, 5 runs (2 to 12 atoms): 5 to 72 s each on 8 vCPUs (AMD EPYC)."]}